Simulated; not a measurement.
{"formula": "In2TeSe", "space_group": "P-6m2", "property": "band gap", "method": {"name": "HSE06, without phonons or spin–orbit coupling, but for the values that name the coupling", "program": "dft"}, "notes": ["The change that spin–orbit coupling makes to the gap is from HSE06 made self-consistent with it.", "In our tests on 16 gaps under 4 eV, HSE06 with the coupling was 0.2 eV narrower than measured on average, and it can be 1 eV narrower in an ionic crystal.", "The remaining notes are on the crystal's structure and ground state.", "The ground state's two gaps alone don't show whether spin–orbit coupling has inverted the bands."], "structure": {"cell": {"a": 4.17, "c": 17.248}, "sites": [["In", "2g", 0, 0, 0.0803], ["In", "2h", "1/3", "2/3", 0.419], ["Te", "2i", "2/3", "1/3", 0.1647], ["Se", "2g", 0, 0, 0.3504]], "relaxed_in": "r²SCAN+rVV10", "starting_structure": "a calculated one, made by putting other elements into a structure from the Materials Project or the Crystallography Open Database and relaxing it with the learned potential PET-OMat"}, "values": {"band_gap_eV": 0.7, "gap_type": "direct", "valence_top_at": "Γ", "conduction_bottom_at": "Γ", "least_direct_gap_eV": 0.7, "band_gap_with_spin_orbit_eV": 0.58, "least_direct_gap_with_spin_orbit_eV": 0.58}, "ground_state": {"method": "r²SCAN+rVV10", "program": "dft", "energy_above_hull_meV_per_atom": 19, "band_gap_eV": 0.4, "band_gap_with_spin_orbit_eV": 0.3, "magnetic_order": "none"}, "notes_on_the_results": {"on_the_method": {"known_error": "In our tests on 27 semiconductors to which it gave under 1 eV, HSE06 missed the measured gap by 0.2 eV on average."}}, "run_times": {"this_property": ["HSE06 single point, 2 runs (8 atoms): 30 s (98 k-points) and 36 s (50 k-points) on 16 vCPUs (AMD EPYC).", "HSE06+SOC single point (8 atoms, 50 k-points): 4.9 min on 16 vCPUs (AMD EPYC).", "Together these used 96 vCPU-minutes."]}}